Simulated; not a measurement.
{"formula": "WSe2", "space_group": "P6_3/mmc", "property": "point defect", "of": {"defect": "La on W's site"}, "method": {"name": "r²SCAN+rVV10 supercell at one k-point, searched from several starting structures in PBEsol, corrected for its size, and set against HSE06's band edges, with the energies of the states that are stable or nearly so from a larger supercell of 114 atoms", "program": "VASP 6.6.1, with our DFT code for the band edges and the permittivity, and pydefect 0.10.1 for the correction", "known_error": "This sort of defect wasn't checked systematically, but donors' levels deeper than 0.1 eV were 0.4 eV from measured ones on average, and anion vacancies' 0.6 eV; formation energies were 0.5 eV off for Schottky and Frenkel pairs, nearly all in halides, and a like calculation of neutral oxygen vacancies was 0.8 eV off; those tests had no larger supercell."}, "notes": ["Charges from +1 to −2 were calculated, in a supercell of 54 atoms whose images lie 9.9 Å apart. There, at one mean-value k-point, away from Γ, VASP relaxed 13 defect structures with PBEsol, and then, with r²SCAN+rVV10, the best at each charge that the defect held. A relaxation stops, often at its first step in the second functional, once it is predicted to gain under 4 meV more in the first or 8 meV in the second, and that gain is counted. One that runs out of steps may have up to 50 meV left. The size correction (after Kumagai and Oba) uses a static permittivity of 6.4 to 14.6 by axis.", "Where La has a partly filled d or f shell, its levels are less sure, since r²SCAN misplaces such a shell.", "The remaining notes are on the crystal's structure and ground state.", "The gap in r²SCAN+rVV10 is typically 20 to 30% too narrow, by our tests."], "caution": "Some of these results are doubtful; see the notes after them.", "values": {"host_band_gap_eV": 1.5, "stable_charges": [0, -1, -2], "further_charges_may_be_stable": true, "transition_levels": [{"charges": "0/-1", "above_valence_band_eV": 0.42, "below_conduction_band_eV": 1.08}, {"charges": "-1/-2", "above_valence_band_eV": 0.83, "below_conduction_band_eV": 0.67}], "formation_energy_with_fermi_level_at_valence_band_top_eV": {"0": 5.21, "-1": 5.64, "-2": 6.47}, "formation_energy_with_fermi_level_in_mid_gap_eV": 4.89, "growth_for_these_energies": {"favours_the_defect": "most", "chemical_potentials_from_elements_at_0_K_eV": {"La": -5.49, "W": -1.2}, "in_equilibrium_with": ["solid LaSe₂ from the Materials Project"]}, "unpaired_electrons": {"0": 1, "-1": 2, "-2": 1}, "capture_of_a_carrier": {"charge_before": 0, "captures": "electron", "zero_phonon_line_eV": 1.08, "relaxation_energy_eV": 0.11, "mean_phonon_energy_meV": 18, "huang_rhys_factor": 6.0, "classical_barrier_to_nonradiative_capture_eV": 2.2, "emission_peak_if_radiative_eV": 0.97, "emission_width_at_300_K_eV": 0.18}}, "structure": {"cell": {"a": 3.3, "c": 13.149}, "sites": [["W", "2c", "1/3", "2/3", 0.25], ["Se", "4f", "1/3", "2/3", 0.6233]], "relaxed_in": "r²SCAN+rVV10", "starting_structure": "a measured one from the Crystallography Open Database"}, "ground_state": {"method": "r²SCAN+rVV10", "program": "our DFT code", "energy_above_hull_meV_per_atom": 0, "magnetic_order": "none"}, "notes_on_the_results": {"notes": ["Aligned by the mean electrostatic potential, HSE06's valence-band top lies 0.18 eV below r²SCAN+rVV10's, and its conduction-band bottom 0.20 eV above r²SCAN+rVV10's, whose gap is 1.12 eV with the supercell's settings. These values leave out spin–orbit coupling, which narrows the ground state's gap by 0.08 eV. Unless it is said below, a deep level stays put while those edges move, so its depth changes by that edge's shift.", "With r²SCAN+rVV10, VASP also relaxed the states that are stable or nearly so in a larger supercell, of 114 atoms whose images lie 14.4 Å apart, and corrected them likewise. That changed their energies by −0.44 eV at 0, −0.38 eV at −1 and −0.49 eV at −2. The results include those changes, while the structures, the relaxation that follows a capture and any other state's energy are the first cell's. Counting from the valence-band top, the first cell alone gave (0/−1) at 0.36 eV; (−1/−2) at 0.95 eV. A still larger cell might move (−1/−2) and the formation energy by up to as much again, either way.", "At a charge of −1, with two unpaired electrons and 83% of the atoms' spin on seven W, it has 6 Se at 2.80 Å and 1 W at 3.40 Å, where W had 6 Se at 2.53 Å and 1 W at 3.30 Å. At a charge of 0, with one unpaired electron and 86% of the atoms' spin on six W, it has 6 Se at 2.80 Å and 1 W at 3.40 Å, where W had 6 Se at 2.53 Å and 1 W at 3.30 Å. At a charge of −2, with one unpaired electron and 59% of the atoms' spin on two W, it has 6 Se at 2.80 Å and 2 W at 3.36 Å, where W had 6 Se at 2.53 Å and 2 W at 3.30 Å.", "At a charge of 0 the defect can capture an electron from the conduction-band bottom, which frees 1.08 eV. The atoms then move, by 1.8 amu^½ Å in mass-weighted distance, and give 0.11 eV to phonons, so the emission peaks at 0.97 eV. By the forces that set off that motion, the phonons' mean energy is 18 meV, and so the Huang–Rhys factor is 6.0. That makes the band 0.10 eV wide at half its height in the cold, and 0.18 eV at 300 K. The two states' parabolas cross 2.2 eV up, which is the classical barrier to capture without light. Any error in HSE06's gap passes into these energies. Stiff modes rule the phonons' mean energy, so the Huang–Rhys factor is a lower bound. In our tests in GaN, this method's emission peaks were 0.15 to 0.9 eV too low.", "These numbers aren't settled, and are only for information. With the Fermi level at the valence-band top, the formation energy came out at 6.06 eV at a charge of +1.", "No charge more negative than −2 was calculated, though it may reach one, so a level may be missing, and the formation energy too high. This La has three valence electrons fewer than the W that it replaces, so the defect could take electrons as far as a charge of −3, and may well have further acceptor levels. Each charge's spin was chosen at a k-point that splits degenerate levels, and in PBEsol unless another came close there, so a higher one may be the true one. Only the nearest neighbours are listed, so longer bonds may be left out.", "The functionals r²SCAN+rVV10, HSE06 and DD-RSH-CAM agree that this defect can turn negative (an acceptor level), and that it is stable at a charge of 0, −1 and −2. A level counts here however deep it is, and needn't dope the crystal. Further charges may be stable in each. Of the levels that can be compared, (−1/−2) differs most: r²SCAN+rVV10, HSE06 and DD-RSH-CAM put it 55%, 59% and 61% of the way up their gaps, and differ by 6% of the gap. These results aren't independent: each hybrid starts from r²SCAN+rVV10's structures and spins and tries no other charge, and r²SCAN+rVV10 takes HSE06's band edges.", "Across a series of dopants on W's site in this crystal, r²SCAN+rVV10, HSE06 and DD-RSH-CAM mostly agree on the trend of the levels that all three give as values. Among 15 dopants, 109 pairs of those levels have the same charges and lie at least 5% of the gap apart in some functional, and all three put 108 of these pairs in the same order. That leaves out any level that one of them doesn't settle, on which they may agree less. On whether a dopant can turn positive, negative, both or neither anywhere in the gap, they agree for 13 of the 15 whose stable charges all three give."]}, "run_times": {"this_property": ["Our DFT code, r²SCAN single point, 2 runs (6 atoms): 4 s (363 k-points) and 6 s (98 k-points) on 4 vCPUs.", "Our DFT code, r²SCAN single point with band energies, 3 runs (6 atoms): from 4 s (98 k-points, bands at 27 k-points) to 15 s (243 k-points, bands at 4 k-points) on 4 vCPUs, summing to 28 s.", "Our DFT code, HSE06 single point with band energies (6 atoms, 128 k-points, bands at 3 k-points): 21 s on 16 vCPUs (AMD EPYC).", "Our DFT code, r²SCAN DFPT Γ-point phonons, permittivity and Born charges with their ground state (6 atoms, 128 k-points, further k-points of its own for the field's response): 44 s on 4 vCPUs (AMD EPYC 9R45).", "pydefect, finite-size charge corrections, 18 runs: 2 to 4 s each on 4 vCPUs (Intel Xeon), summing to 45 s.", "Its runs, timed or not, include those on the perfect crystal, and any on an element, but not those behind its hull of competing phases."]}}